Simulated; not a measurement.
{"formula": "Tl5Cu14Se10", "space_group": "C2/m", "property": "optical response and colour of a metal", "method": {"name": "r²SCAN", "program": "dft", "known_error": "In our tests on 21 metals, its reflectance near 633 nm missed the measured one by 4 percentage points in the median, but by 19 to 28 in copper, TiN and AuAl₂, and in an earlier test by 38 in VN."}, "notes": ["The spectrum is that of independent particles, without local fields or spin–orbit coupling. The free electrons' damping isn't calculated, but taken as 0.1 eV. The transitions between bands are smeared by 0.1 eV, and their lifetimes, which would smooth peaks and dips, are left out.", "A reflectance is a flat surface's at normal incidence, and the colour is that of its mirror reflection in daylight. They and ε are means over polarisations. The film is free-standing and has that mean ε, and the sunlight is AM1.5G. The sphere is far smaller than the wavelength, and a value for a range is a mean over photon energy.", "r²SCAN puts the filled d bands of Cu too high, so any transitions from them begin too low, in a true metal by some tenths of an eV.", "The lowest plasmon is taken as the first energy at which ε₁ rises through zero with an ε₂ under 2, or under 5 if that zero is sharp. The strongest peak of energy loss can lie far higher. Over 8 eV ε₁ often grazes zero, so the plasmon can be many eV wide, and another zero could have counted. Its energy hasn't been tested against measurement."], "values": {"unscreened_plasma_energy_of_free_electrons_eV": 1.18, "least_unscreened_plasma_energy_over_polarisations_eV": 0.56, "polarisation_of_plasmon_and_onset": "in the direction in which the crystal conducts best", "lowest_plasmon_eV": 12.97, "interband_onset_eV": null, "reflectance_percent": {"450 nm": 37, "550 nm": 37, "633 nm": 37, "650 nm": 38}, "permittivity_at_633_nm": {"ε1": 11, "ε2": 9.7}, "interband_ε2": {"0.5 eV": 3.4, "0.75 eV": 2.2, "1 eV": 3.3, "1.25 eV": 4.9, "1.5 eV": 6.3, "2 eV": 9.7, "3 eV": 9.8, "5 eV": 8.4}, "colour_CIELAB": {"L*": 67, "a*": 0, "b*": 1, "C*": 1}, "sunlight_absorbed_by_an_opaque_piece_percent": 65, "daylight_through_a_10_nm_film_percent": 38, "width_of_hyperbolic_range_eV": 0.18, "absorption_of_a_small_sphere_in_water_um2_per_um3": {"400 to 700 nm": 10, "700 to 1350 nm": 2.7}, "mean_interband_ε2_from_800_to_2500_nm": 3.8}, "structure": {"cell": {"a": 18.47, "b": 3.893, "c": 18.451, "beta": 118.82}, "sites": [["Tl", "2a", 0, 0, 0], ["Tl", "4i", 0.1122, 0, 0.5991], ["Tl", "4i", 0.2234, 0, 0.1772], ["Cu", "4i", 0.0259, 0, 0.2168], ["Cu", "4i", 0.0893, 0, 0.3792], ["Cu", "4i", 0.1896, 0, 0.9507], ["Cu", "4i", 0.3044, 0, 0.532], ["Cu", "4i", 0.3652, 0, 0.6858], ["Cu", "4i", 0.4218, 0, 0.1277], ["Cu", "4i", 0.4785, 0, 0.2816], ["Se", "4i", 0.1125, 0, 0.794], ["Se", "4i", 0.226, 0, 0.3845], ["Se", "4i", 0.3354, 0, 0.9813], ["Se", "4i", 0.429, 0, 0.8317], ["Se", "4i", 0.4548, 0, 0.5709]], "relaxed_in": "r²SCAN", "starting_structure": "a measured one from the Crystallography Open Database"}, "ground_state": {"method": "r²SCAN", "program": "dft", "energy_above_hull_meV_per_atom": 15, "magnetic_order": "none"}, "notes_on_the_results": {"notes": ["The free electrons' plasma energy is 1.18 eV (1.8 along b, 0.9 nearly perpendicular to the bc plane and 0.6 at 5° from c). The plasmon is given for light polarised in the direction in which the crystal conducts best. That polarisation's ε₁ first rises through zero at 0.64 eV, but with an ε₂ of 4.1 that is too damped to count as a plasmon. With such a loss a zero counts only if its width is under a fifth of its energy, and this one's width is 0.20 eV, which depends on the assumed damping. The lowest zero that is sharp, or has little loss, is the plasmon at 12.97 eV.", "Up to 8 eV, the mean ε₂ of the transitions between bands has local peaks of 10 at 2.8 eV and 9.3 at 5.4 eV. For light polarised in the direction in which the crystal conducts best, the ε₂ of the transitions between bands is already over 1 at 0.3 eV, the lowest energy that is looked at, so no onset is given. A clear window, in which it stays under 1 just above the plasmon, is looked for only where the plasmon lies under 5 eV.", "At 633 nm, depending on the polarisation, the reflectance runs from 36 to 39%, a contrast of 3 points.", "The absorption of a small sphere of it in water has no strong, clear peak between 0.5 and 5 eV, but rises to 37 μm² per μm³ by 5 eV. The sphere's plasmon needs ε₁ near −3.5 and a small ε₂.", "From 0.35 eV to 0.53 eV the crystal is hyperbolic: ε₁ is negative for one polarisation and positive for another, and in both larger in size than ε₂. The loss matters least at 0.40 eV, where ε is −21 + 12i along b and 7.8 + 3.9i along c. Its lower end is set by the positive ε₁, and just beyond it ε is 5.9 + 6.1i at 3° from c. Its upper end is set by the negative ε₁, and just beyond it ε is −5.5 + 5.6i along b.", "The remaining notes are on the crystal's structure and ground state.", "The ground state's Fermi level lies about 0.2 eV below a gap of about 0.3 eV, with 1 hole between them for every 29 atoms."]}, "run_times": {"this_property": ["r²SCAN single point with independent-particle optics (29 atoms, 144 k-points, 412 bands, k·p interpolation between the k-points): 5.7 min on 16 vCPUs (Intel Xeon)."]}}